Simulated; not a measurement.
{"formula": "Li4MnGeO6", "space_group": "C2", "property": "Bader charges", "method": {"name": "r²SCAN+U (U = 1.7 eV on Mn), with Bader's analysis of the density", "program": "our DFT code", "known_error": "In our tests on over 100 crystals, our DFT code's and VASP's mean charges of an element differed by 0.01 e in the median, and by about 0.3 e at most, in perchlorates, where our DFT code's match a calculation with all the electrons."}, "notes": ["A Bader charge is not an oxidation state: in a salt it's usually smaller, and in an alloy it also counts how the atoms share the space.", "Our own script averages the atoms' charges, and gives any maximum of the density on a bond between two like atoms of a non-metal or metalloid to those atoms.", "The remaining notes are on the crystal's structure and ground state.", "In our tests on oxides, the gap in r²SCAN with a U missed measured ones by 0.5 eV on average, and was about as often too wide as too narrow.", "r²SCAN+U can choose the wrong magnetic order, or give one to a crystal that really has none."], "structure": {"cell": {"a": 4.937, "b": 8.535, "c": 5.023, "beta": 109.43}, "sites": [["Li", "2a", 0, 0, 0], ["Li", "2a", 0, 0.3214, 0], ["Li", "2a", 0, 0.6545, 0], ["Li", "2b", 0, 0.1597, 0.5], ["Mn", "2b", 0, 0.4922, 0.5], ["Ge", "2b", 0, 0.8266, 0.5], ["O", "4c", 0.216, 0.6605, 0.726], ["O", "4c", 0.2441, 0.839, 0.2776], ["O", "4c", 0.2459, 0.4797, 0.277]], "relaxed_in": "r²SCAN+U (U = 1.7 eV on Mn)", "starting_structure": "a calculated one from the Open Quantum Materials Database"}, "values": {"mean_charges_e": {"Li": 0.9, "Mn": 1.98, "Ge": 2.5, "O": -1.35}, "mean_basin_volumes_Å3": {"Li": 2.8, "Mn": 6.5, "Ge": 6.0, "O": 12.7}}, "ground_state": {"method": "r²SCAN+U", "program": "our DFT code", "energy_above_hull_meV_per_atom": 1, "magnetic_order": "antiferromagnetic"}, "run_times": {"this_property": ["Our DFT code, r²SCAN+U single point with Bader charges (24 atoms, 256 k-points, spin-polarised): 31 s on 16 vCPUs (AMD EPYC)."]}}